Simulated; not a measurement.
{"formula": "MgFePd6", "space_group": "P4/mmm", "property": "band gap", "method": {"name": "HSE06, without phonons or spin–orbit coupling", "program": "dft", "known_error": "In our tests HSE06 closed several narrow gaps, of up to 0.3 eV, and an optical one of 0.75 eV. A zero can also be false where the real crystal has a lower symmetry."}, "notes": ["The remaining notes are on the crystal's structure and ground state.", "r²SCAN puts the magnetic metals Cr, Fe and Co too low in energy beside many of their compounds, so one that has been made can seem unstable, most of all where that element is among its competing phases.", "r²SCAN can give a metal moments that are too large, or that the real one lacks, and can choose the wrong order."], "values": {"band_gap_eV": 0.0}, "structure": {"cell": {"a": 3.904, "c": 7.754}, "sites": [["Mg", "1a", 0, 0, 0], ["Fe", "1b", 0, 0, 0.5], ["Pd", "1c", 0.5, 0.5, 0], ["Pd", "1d", 0.5, 0.5, 0.5], ["Pd", "4i", 0, 0.5, 0.2581]], "relaxed_in": "r²SCAN", "starting_structure": "a calculated one from the Alexandria database"}, "ground_state": {"method": "r²SCAN", "program": "dft", "energy_above_hull_meV_per_atom": 7, "band_gap_eV": 0.0, "magnetic_order": "ferromagnetic"}, "notes_on_the_results": {"notes": ["Neither spin has a gap at the Fermi level in HSE06."]}, "run_times": {"this_property": ["HSE06 single point with band energies (8 atoms, 128 k-points, bands at 8 k-points, spin-polarised): 42 s on 16 vCPUs (AMD EPYC).", "HSE06 single point (8 atoms, 128 k-points, spin-polarised): 24 s on 16 vCPUs (AMD EPYC).", "Together these used 18 vCPU-minutes."]}}